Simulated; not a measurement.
{"formula": "Sr3Ti2O5F4", "space_group": "I4/mmm", "property": "point defect", "of": {"defect": "F vacancy", "site": ["F", "4d", 0, 0.5, 0.25]}, "method": {"name": "r²SCAN supercell at one k-point, searched from several starting structures in PBEsol, corrected for its size, and set against HSE06's band edges", "program": "VASP 6.6.1, with our DFT code for the band edges and the permittivity, and pydefect 0.10.1 for the correction", "known_error": "Seven anion vacancies' levels were 0.6 eV from measured ones on average; formation energies were 0.5 eV off for Schottky and Frenkel pairs, nearly all in halides, and a like calculation of neutral oxygen vacancies was 0.8 eV off."}, "notes": ["Charges from +1 to −1 were calculated, in a supercell of 126 atoms whose images lie 11.7 Å apart. There, at one mean-value k-point, away from Γ, VASP relaxed six defect structures with PBEsol, and then, with r²SCAN, the best at each charge that the defect held. A relaxation stops, often at its first step in the second functional, once it is predicted to gain under 4 meV more in the first or 8 meV in the second, and that gain is counted. One that runs out of steps may have up to 50 meV left. The size correction (after Kumagai and Oba) uses a static permittivity taken as 22 to over 200 by axis. In our DFT code's perturbation theory with r²SCAN a polar vibration is imaginary, at 165i cm⁻¹, so the crystal has no static permittivity of its own, and that vibration is taken as real and very soft. Of two sites it is on the one that is lowest at a charge of +1, by 0.09 eV in PBEsol. Its other charges were started only there, and on another site its levels may differ.", "The remaining notes are on the crystal's structure and ground state.", "The gap in r²SCAN is typically 20 to 30% too narrow, by our tests."], "caution": "Some of these results are doubtful; see the notes after them.", "values": {"stable_charges": null, "transition_levels": null, "formation_energy_with_fermi_level_at_valence_band_top_eV": null, "formation_energy_with_fermi_level_in_mid_gap_eV": null}, "structure": {"cell": {"a": 3.889, "c": 23.202}, "sites": [["Sr", "2a", 0, 0, 0], ["Sr", "4e", 0, 0, 0.186], ["Ti", "4e", 0, 0, 0.4174], ["O", "2b", 0, 0, 0.5], ["O", "8g", 0, 0.5, 0.0845], ["F", "4d", 0, 0.5, 0.25], ["F", "4e", 0, 0, 0.3329]], "relaxed_in": "r²SCAN", "starting_structure": "a calculated one from the Open Quantum Materials Database"}, "ground_state": {"method": "r²SCAN", "program": "our DFT code", "energy_above_hull_meV_per_atom": 53, "magnetic_order": "none"}, "notes_on_the_results": {"notes": ["By its imaginary polar vibration the perfect crystal would distort at 0 K, and these numbers are for the undistorted form.", "In our DFT code's perturbation theory with r²SCAN a polar vibration at Γ is imaginary, at 165i cm⁻¹, so the crystal would distort, unless zero-point motion or heat holds it. The numbers below are for its undistorted form, and may include some of that distortion's gain. Any correction for the cell's size uses a stand-in for its permittivity. So they are printed only as calculated, and, whatever is said below, none counts as a value.", "The band edges are HSE06's, by our DFT code, 3.1 eV apart. Aligned by the mean electrostatic potential, HSE06's valence-band top lies 0.70 eV below r²SCAN's, and its conduction-band bottom 0.38 eV above r²SCAN's, whose gap is 2.01 eV with the supercell's settings. Unless it is said below, a deep level stays put while those edges move, so its depth changes by that edge's shift.", "As the Fermi level rises through the gap, the defect's charge goes from +1 to 0. (+1/0) lies 3.00 eV above the valence-band top and 0.09 eV below the conduction-band bottom: its electron traps itself on a single Ti (one with 1 F and 5 O neighbours), though it is at the point of spreading. That comes from the closed shell's own orbital, counted from the band edge, which avoids the self-interaction that spreads such a carrier. This level moves with that edge, so HSE06's shift is no part of its depth. In our tests an electron that spreads this far over its neighbours came out up to 1 eV deeper than in HSE06, where that charge often wasn't stable. No negative state was found to be stable in the gap (but no starting structure put a second electron into the first one's distortion).", "At a charge of +1, its 4 nearest Sr (at first 2.45 Å away) move about 0.2 Å outwards, and its 8 nearest F (at first 2.74 Å away) move about 0.2 Å inwards. At a charge of 0 the defect has the trapped electron. 42% of its orbital is on one Ti, with 52% in all on five more Ti, up to 5.5 Å away. The first Ti's 5 bonds to O, of 1.91 to 1.95 Å, lengthen by between 0.01 and 0.06 Å, and its bond to F, of 1.99 Å, lengthens by 0.04 Å.", "Formation energy: −1.37 eV with the Fermi level in mid-gap (−2.91 eV at the valence-band top and 0.09 eV at the conduction-band bottom), under the conditions of growth that favour the defect most, with a chemical potential, counted from the element at 0 K, of −4.70 eV for F, in equilibrium with solid SrF₂ from the Materials Project, solid TiO₂ from the Materials Project, solid SrTiO₃ from the Materials Project and solid SrTi₁₁O₂₀ from the Materials Project. Under the conditions that favour it least, it costs 1.43 eV more. Where the energy is below zero, the defect would form until it had moved the Fermi level. These energies put the crystal 53 meV per atom above its competing phases of other formulas, so it is taken as level with them, which narrows the chemical potentials' range or fixes them.", "These further numbers aren't settled. The distortion that traps the electron costs 0.75 eV, so that its light would peak at 2.25 eV."]}, "run_times": {"this_property": ["Our DFT code, r²SCAN single point (14 atoms, 49 k-points): 6 s on 4 vCPUs (AMD EPYC).", "Our DFT code, HSE06 single point with band energies (14 atoms, 49 k-points, bands at 2 k-points): 29 s on 16 vCPUs (AMD EPYC).", "Our DFT code, r²SCAN single point with band energies (14 atoms, 144 k-points, bands at 4 k-points): 10 s on 4 vCPUs (AMD EPYC).", "Our DFT code, r²SCAN DFPT Γ-point phonons, permittivity and Born charges with their ground state (14 atoms, 100 k-points, further k-points of its own for the field's response): 34 s on 16 vCPUs (AMD EPYC).", "pydefect, finite-size charge corrections, 8 runs: 2 to 5 s each on 4 vCPUs, summing to 28 s.", "Its runs, timed or not, include those on the perfect crystal, and any on an element, but not those behind its hull of competing phases."]}}